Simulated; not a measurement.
{"series": "Ions by the loss of X from Ga(NEtMe)X2, in the gas", "what_changes": "the ligand X", "about": "These values are gathered from the members' own records, and the series may have further members that aren't given here. A pair of members is compared in the methods that have both. The methods disagree on it if two put it in opposite orders, each by more than any stated margin, and it's otherwise too close to tell if one is within that margin. Signs are counted likewise. A percentage is null where the mean size is within the margin. Agreement between methods doesn't show that they're right.", "quantities": [{"quantity": "the threshold at 0 K of dissociative attachment, with the electron on what is lost, in eV", "methods_and_checks": ["A threshold is the least energy that an electron has to bring for the parts at rest, with no barrier or resonance calculated, and a negative one means that the step gives out energy. Single points in PySCF, in a triple-zeta basis with diffuse functions (quadruple zeta for CCSD(T)), on ωB97X-D3(BJ) structures, with a shared spin–orbit shift and, unless the value is vertical, zero-point energy. A member may never have been made. Each ion has the lowest form that any start reached. Other isomers weren't searched for, and may lie lower. Thresholds of attachment aren't checked against measurements."], "members": [{"member": "e⁻ + GaH2(NEtMe) → GaH(NEtMe) + H⁻ (X = H)", "ωB97M-V": 2.71, "PBE0-D3(BJ)": 2.74, "r²SCAN-D4": 2.67, "B2GP-PLYP-D3(BJ)": 2.9, "CCSD(T)": 2.79}, {"member": "e⁻ + GaMe2(NEtMe) → GaMe(NEtMe) + CH3⁻ (X = Me)", "ωB97M-V": 3.25, "PBE0-D3(BJ)": 3.25, "r²SCAN-D4": 3.14, "B2GP-PLYP-D3(BJ)": 3.28, "CCSD(T)": 3.27}, {"member": "e⁻ + GaCl2(NEtMe) → GaCl(NEtMe) + Cl⁻ (X = Cl)", "ωB97M-V": 0.76, "PBE0-D3(BJ)": 0.76, "r²SCAN-D4": 0.7, "B2GP-PLYP-D3(BJ)": 0.82, "CCSD(T)": 0.86}], "agreement": {"margin": 0.05, "all methods": {"on_each_member's_sign": {"agree": 3, "disagree": 0}, "on_each_pair's_order": {"agree": 3, "disagree": 0}}, "PBE0-D3(BJ) against ωB97M-V": {"on_each_member's_sign": {"agree": 3, "disagree": 0}, "on_each_pair's_order": {"agree": 3, "disagree": 0}, "mean_difference": 0.01, "mean_absolute_difference_as_percent_of_the_mean_size": 0.4, "mean_absolute_difference_in_changes_between_members_as_percent_of_their_mean_size": 1.2}, "r²SCAN-D4 against ωB97M-V": {"on_each_member's_sign": {"agree": 3, "disagree": 0}, "on_each_pair's_order": {"agree": 3, "disagree": 0}, "mean_difference": -0.07, "mean_absolute_difference_as_percent_of_the_mean_size": 3.1, "mean_absolute_difference_in_changes_between_members_as_percent_of_their_mean_size": 2.8}, "B2GP-PLYP-D3(BJ) against ωB97M-V": {"on_each_member's_sign": {"agree": 3, "disagree": 0}, "on_each_pair's_order": {"agree": 3, "disagree": 0}, "mean_difference": 0.0933, "mean_absolute_difference_as_percent_of_the_mean_size": 4.2, "mean_absolute_difference_in_changes_between_members_as_percent_of_their_mean_size": 6.4}, "CCSD(T) against ωB97M-V": {"on_each_member's_sign": {"agree": 3, "disagree": 0}, "on_each_pair's_order": {"agree": 3, "disagree": 0}, "mean_difference": 0.0667, "mean_absolute_difference_as_percent_of_the_mean_size": 3.0, "mean_absolute_difference_in_changes_between_members_as_percent_of_their_mean_size": 3.2}}}, {"quantity": "the threshold at 0 K of dissociative ionisation, in eV", "methods_and_checks": ["A threshold is the least energy that an electron has to bring for the parts at rest, with no barrier or resonance calculated, and a negative one means that the step gives out energy. Single points in PySCF, in a triple-zeta basis with diffuse functions (quadruple zeta for CCSD(T)), on ωB97X-D3(BJ) structures, with a shared spin–orbit shift and, unless the value is vertical, zero-point energy. A member may never have been made. Each ion has the lowest form that any start reached. Other isomers weren't searched for, and may lie lower. The check that follows covers only the members that are marked as within it. On 16 measured thresholds of dissociative ionisation (of halomethanes, three hydrides and three carbonyls), ωB97M-V is off by a mean of 0.25 eV (2.1%), which passes the limit of 3% that was set beforehand, as do its trends."], "members": [{"member": "e⁻ + GaH2(NEtMe) → GaH(NEtMe)⁺ + H + 2 e⁻ (X = H)", "ωB97M-V": 9.73, "PBE0-D3(BJ)": 9.62, "r²SCAN-D4": 9.71, "B2GP-PLYP-D3(BJ)": 9.66, "CCSD(T)": 9.81}, {"member": "e⁻ + GaCl2(NEtMe) → GaCl(NEtMe)⁺ + Cl + 2 e⁻ (X = Cl)", "note": "In ωB97M-V the form found of GaCl(NEtMe)⁺ lies 1.00 eV above GaCl and NEtMe⁺ (rearranged), so it's at best metastable, and a loose complex of those would be lower.", "ωB97M-V": 11.26, "PBE0-D3(BJ)": 11.21, "r²SCAN-D4": 11.27, "B2GP-PLYP-D3(BJ)": 11.24, "CCSD(T)": 11.32}], "agreement": {"margin": 0.05, "all methods": {"on_each_member's_sign": {"agree": 2, "disagree": 0}, "on_each_pair's_order": {"agree": 1, "disagree": 0}}, "PBE0-D3(BJ) against ωB97M-V": {"on_each_member's_sign": {"agree": 2, "disagree": 0}, "on_each_pair's_order": {"agree": 1, "disagree": 0}, "mean_difference": -0.08, "mean_absolute_difference_as_percent_of_the_mean_size": 0.8, "mean_absolute_difference_in_changes_between_members_as_percent_of_their_mean_size": 3.9}, "r²SCAN-D4 against ωB97M-V": {"on_each_member's_sign": {"agree": 2, "disagree": 0}, "on_each_pair's_order": {"agree": 1, "disagree": 0}, "mean_difference": -0.005, "mean_absolute_difference_as_percent_of_the_mean_size": 0.1, "mean_absolute_difference_in_changes_between_members_as_percent_of_their_mean_size": 2.0}, "B2GP-PLYP-D3(BJ) against ωB97M-V": {"on_each_member's_sign": {"agree": 2, "disagree": 0}, "on_each_pair's_order": {"agree": 1, "disagree": 0}, "mean_difference": -0.045, "mean_absolute_difference_as_percent_of_the_mean_size": 0.4, "mean_absolute_difference_in_changes_between_members_as_percent_of_their_mean_size": 3.3}, "CCSD(T) against ωB97M-V": {"on_each_member's_sign": {"agree": 2, "disagree": 0}, "on_each_pair's_order": {"agree": 1, "disagree": 0}, "mean_difference": 0.07, "mean_absolute_difference_as_percent_of_the_mean_size": 0.7, "mean_absolute_difference_in_changes_between_members_as_percent_of_their_mean_size": 1.3}}}, {"quantity": "the threshold at 0 K of dissociative attachment, with the electron on what remains, in eV", "methods_and_checks": ["A threshold is the least energy that an electron has to bring for the parts at rest, with no barrier or resonance calculated, and a negative one means that the step gives out energy. Single points in PySCF, in a triple-zeta basis with diffuse functions (quadruple zeta for CCSD(T)), on ωB97X-D3(BJ) structures, with a shared spin–orbit shift and, unless the value is vertical, zero-point energy. A member may never have been made. Each ion has the lowest form that any start reached. Other isomers weren't searched for, and may lie lower. Thresholds of attachment aren't checked against measurements."], "members": [{"member": "e⁻ + GaH2(NEtMe) → GaH(NEtMe)⁻ + H (X = H)", "ωB97M-V": 2.11, "PBE0-D3(BJ)": 2.06, "r²SCAN-D4": 2.1, "B2GP-PLYP-D3(BJ)": 2.16, "CCSD(T)": 2.15}, {"member": "e⁻ + GaCl2(NEtMe) → GaCl(NEtMe)⁻ + Cl (X = Cl)", "ωB97M-V": 1.95, "PBE0-D3(BJ)": 2.02, "r²SCAN-D4": 2.03, "B2GP-PLYP-D3(BJ)": 2.04, "CCSD(T)": 2.01}], "agreement": {"margin": 0.05, "all methods": {"on_each_member's_sign": {"agree": 2, "disagree": 0}, "on_each_pair's_order": {"agree": 0, "disagree": 0, "too_close_to_tell": 1}}, "PBE0-D3(BJ) against ωB97M-V": {"on_each_member's_sign": {"agree": 2, "disagree": 0}, "on_each_pair's_order": {"agree": 0, "disagree": 0, "too_close_to_tell": 1}, "mean_difference": 0.01, "mean_absolute_difference_as_percent_of_the_mean_size": 3.0, "mean_absolute_difference_in_changes_between_members_as_percent_of_their_mean_size": 75.0}, "r²SCAN-D4 against ωB97M-V": {"on_each_member's_sign": {"agree": 2, "disagree": 0}, "on_each_pair's_order": {"agree": 1, "disagree": 0}, "mean_difference": 0.035, "mean_absolute_difference_as_percent_of_the_mean_size": 2.2, "mean_absolute_difference_in_changes_between_members_as_percent_of_their_mean_size": 56.2}, "B2GP-PLYP-D3(BJ) against ωB97M-V": {"on_each_member's_sign": {"agree": 2, "disagree": 0}, "on_each_pair's_order": {"agree": 1, "disagree": 0}, "mean_difference": 0.07, "mean_absolute_difference_as_percent_of_the_mean_size": 3.4, "mean_absolute_difference_in_changes_between_members_as_percent_of_their_mean_size": 25.0}, "CCSD(T) against ωB97M-V": {"on_each_member's_sign": {"agree": 2, "disagree": 0}, "on_each_pair's_order": {"agree": 1, "disagree": 0}, "mean_difference": 0.05, "mean_absolute_difference_as_percent_of_the_mean_size": 2.5, "mean_absolute_difference_in_changes_between_members_as_percent_of_their_mean_size": 12.5}}}]}